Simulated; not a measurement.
{"formula": "SbI3Br2Cl6", "space_group": "P-1", "property": "refractive index and optical absorption", "method": {"name": "r²SCAN+rVV10 by independent particles, moved to HSE06's gap, without excitons, local fields, phonons or spin–orbit coupling", "program": "dft", "known_error": "In our tests on three crystals of molecules or rare-gas atoms the refractive index was 6 to 9% too high, partly because their relaxed cells are denser than the measured ones."}, "notes": ["If p, d or f levels of Sb and I form a band edge, spin–orbit coupling mixes them, which can brighten a weak or forbidden transition, though not one that parity forbids, and can shrink the spread between polarisations.", "The onsets rest on HSE06's gap, which is too narrow in such crystals, and leave out excitons, which lower a real edge and so take back much of that error, or reverse it. In our two tests, that gap lay 0.3 and 0.4 eV above the measured edge of absorption.", "Coordinates of k are in the reciprocal axes of the conventional cell."], "caution": "Some of these results are doubtful; see the notes after them.", "values": {"refractive_index_at_long_wavelengths": 2.18, "electronic_permittivity": 4.74, "refractive_index_at_589_nm": 2.42, "refractive_index_at_589_nm_by_polarisation": {"at 32° from b": 1.87, "at 21° from c": 2.58, "at 30° from a": 2.74}, "birefringence_at_long_wavelengths": 0.617, "birefringence_at_589_nm": 0.87, "abbe_number": null, "onset_of_direct_absorption_at_1_per_μm_eV": 2.19, "onset_above_band_gap_eV": 0.1, "onset_of_direct_absorption_at_10_per_μm_eV": 2.8, "direct_absorption_at_589_nm_per_μm": 0, "efficiency_of_an_ideal_solar_cell_0.5_μm_thick_by_direct_absorption_percent": 15.6}, "structure": {"cell": {"a": 7.147, "b": 7.251, "c": 7.714, "alpha": 88.02, "beta": 96.68, "gamma": 98.41}, "sites": [["Sb", "1a", 0, 0, 0], ["I", "1g", 0, 0.5, 0.5], ["I", "2i", 0.3346, 0.7312, 0.6709], ["Br", "2i", 0.489, 0.2491, 0.5933], ["Cl", "2i", 0.098, 0.0237, 0.3017], ["Cl", "2i", 0.1539, 0.7212, 0.994], ["Cl", "2i", 0.2881, 0.1945, 0.9431]], "relaxed_in": "r²SCAN+rVV10", "starting_structure": "a calculated one from the Materials Project"}, "ground_state": {"method": "r²SCAN+rVV10", "program": "dft", "energy_above_hull_meV_per_atom": 0, "magnetic_order": "none"}, "notes_on_the_results": {"notes": ["Every transition is moved up by 0.77 eV, which makes the least direct gap 2.11 eV, as in HSE06. That is also its band gap, to within 0.02 eV.", "The transition across r²SCAN+rVV10's least direct gap, at a point near k = (0.19, 0.08, −0.12), is weak: its Kane energy 2|p|²/m is 0.04 eV, as a mean over polarisations. The first transition at that point whose mean Kane energy is 1 eV or more lies 1.37 eV higher.", "Some polarisation reaches 1 per μm at 2.13 eV, and at 2.86 eV all of them do, a spread of 0.73 eV. The first polarisation lies at 29° from c and the last at 47° from c, 76° apart.", "Up to 9 eV, the mean ε₂, smoothed by 0.1 eV, has peaks of 6.5 at 3.4 eV, 5.4 at 4.5 eV and 3.2 at 7.4 eV.", "The mean index rises by 0.2125 from 656 to 486 nm, for an Abbe number of 6.7, which doesn't count, since the crystal absorbs at or near those wavelengths.", "Sunlight (AM1.5G) offers 12.6 mA/cm² above the band gap of 2.10 eV, of which a film 500 nm thick on a mirror, with no reflection at its front, absorbs 9.5. With only the radiative loss of a perfect absorber with that gap, a film's efficiency would be 15.6%.", "Spin–orbit coupling, which is left out, narrows the least direct gap by 0.07 eV, and may move the onsets by as much. The absorption at 589 nm could then be much stronger.", "The remaining notes are on the crystal's structure and ground state.", "In our tests on crystals of molecules, so narrow a gap in r²SCAN+rVV10 was typically 25 to 40% narrower than HSE06's, which may itself be too narrow."]}, "run_times": {"this_property": ["HSE06 single point with band energies (12 atoms, 48 k-points, bands at 7 k-points): 34 s on 32 vCPUs (Intel Xeon).", "r²SCAN+rVV10 single point with independent-particle optics (12 atoms, 48 k-points, 129 bands, k·p interpolation between the k-points): 33 s on 16 vCPUs (Intel Xeon).", "r²SCAN+rVV10 single point with independent-particle optics (12 atoms, 48 k-points, 1 k-point for the optics, 20 empty bands): 26 s on 16 vCPUs (Intel Xeon).", "Together these used 34 vCPU-minutes."]}}